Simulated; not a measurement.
{"series": "Ions by the loss of thd from Ir(thd)(CO)ₙ, in the gas", "what_changes": "the number of CO ligands, n", "about": "These values are gathered from the members' own records, and the series may have further members that aren't given here. A pair of members is compared in the methods that have both. The methods disagree on it if two put it in opposite orders, each by more than any stated margin, and it's otherwise too close to tell if one is within that margin. Signs are counted likewise. A percentage is null where the mean size is within the margin. Agreement between methods doesn't show that they're right.", "quantities": [{"quantity": "the threshold at 0 K of dissociative attachment, with the electron on what is lost, in eV", "methods_and_checks": ["A threshold is the least energy that an electron has to bring for the parts at rest, with no barrier or resonance calculated, and a negative one means that the step gives out energy. Single points in PySCF, in a triple-zeta basis with diffuse functions (quadruple zeta for CCSD(T)), on ωB97X-D3(BJ) structures, with a shared spin–orbit shift and, unless the value is vertical, zero-point energy. A member may never have been made. Each ion has the lowest form that any start reached. Other isomers weren't searched for, and may lie lower. Thresholds of attachment aren't checked against measurements."], "members": [{"member": "e⁻ + Ir(thd) → Ir + thd⁻", "note": "The spin–orbit shift, which is only rough for a transition metal's ions, is 0.36 eV for this value.", "ωB97M-V": 0.39, "PBE0-D3(BJ)": 0.47, "r²SCAN-D4": 0.72, "B2GP-PLYP-D3(BJ)": 0.61}, {"member": "e⁻ + Ir(thd)(CO) → Ir(CO) + thd⁻", "ωB97M-V": 0.82, "PBE0-D3(BJ)": 0.93, "r²SCAN-D4": 1.03, "B2GP-PLYP-D3(BJ)": 0.96}, {"member": "e⁻ + Ir(thd)(CO)2 → Ir(CO)2 + thd⁻", "ωB97M-V": 1.67, "PBE0-D3(BJ)": 1.87, "r²SCAN-D4": 1.99, "B2GP-PLYP-D3(BJ)": 2.03}], "agreement": {"margin": 0.05, "all methods": {"on_each_member's_sign": {"agree": 3, "disagree": 0}, "on_each_pair's_order": {"agree": 3, "disagree": 0}}, "PBE0-D3(BJ) against ωB97M-V": {"on_each_member's_sign": {"agree": 3, "disagree": 0}, "on_each_pair's_order": {"agree": 3, "disagree": 0}, "mean_difference": 0.13, "mean_absolute_difference_as_percent_of_the_mean_size": 13.5, "mean_absolute_difference_in_changes_between_members_as_percent_of_their_mean_size": 9.4}, "r²SCAN-D4 against ωB97M-V": {"on_each_member's_sign": {"agree": 3, "disagree": 0}, "on_each_pair's_order": {"agree": 3, "disagree": 0}, "mean_difference": 0.287, "mean_absolute_difference_as_percent_of_the_mean_size": 29.9, "mean_absolute_difference_in_changes_between_members_as_percent_of_their_mean_size": 9.4}, "B2GP-PLYP-D3(BJ) against ωB97M-V": {"on_each_member's_sign": {"agree": 3, "disagree": 0}, "on_each_pair's_order": {"agree": 3, "disagree": 0}, "mean_difference": 0.24, "mean_absolute_difference_as_percent_of_the_mean_size": 25.0, "mean_absolute_difference_in_changes_between_members_as_percent_of_their_mean_size": 17.2}}}, {"quantity": "the threshold at 0 K of dissociative ionisation, in eV", "methods_and_checks": ["A threshold is the least energy that an electron has to bring for the parts at rest, with no barrier or resonance calculated, and a negative one means that the step gives out energy. Single points in PySCF, in a triple-zeta basis with diffuse functions (quadruple zeta for CCSD(T)), on ωB97X-D3(BJ) structures, with a shared spin–orbit shift and, unless the value is vertical, zero-point energy. A member may never have been made. Each ion has the lowest form that any start reached. Other isomers weren't searched for, and may lie lower. The check that follows covers only the members that are marked as within it. On 16 measured thresholds of dissociative ionisation (of halomethanes, three hydrides and three carbonyls), ωB97M-V is off by a mean of 0.25 eV (2.1%), which passes the limit of 3% that was set beforehand, as do its trends."], "members": [{"member": "e⁻ + Ir(thd) → Ir⁺ + thd + 2 e⁻", "note": "The methods disagree on the spin of Ir⁺: the triplet is lower in ωB97M-V, by up to 0.13 eV. The relaxed Ir⁺ is taken as the quintet in every method.", "ωB97M-V": 12.06, "PBE0-D3(BJ)": 12.11, "r²SCAN-D4": 12.37, "B2GP-PLYP-D3(BJ)": 12.31}, {"member": "e⁻ + Ir(thd)(CO) → Ir(CO)⁺ + thd + 2 e⁻", "ωB97M-V": 12.04, "PBE0-D3(BJ)": 12.27, "r²SCAN-D4": 12.57, "B2GP-PLYP-D3(BJ)": 12.6}, {"member": "e⁻ + Ir(thd)(CO)2 → Ir(CO)2⁺ + thd + 2 e⁻", "note": "The triplet of Ir(CO)2⁺ lies too close to its singlet to be sure of its spin.", "ωB97M-V": 12.97, "PBE0-D3(BJ)": 13.1, "r²SCAN-D4": 13.31, "B2GP-PLYP-D3(BJ)": 13.44}], "agreement": {"margin": 0.05, "all methods": {"on_each_member's_sign": {"agree": 3, "disagree": 0}, "on_each_pair's_order": {"agree": 2, "disagree": 0, "too_close_to_tell": 1}}, "PBE0-D3(BJ) against ωB97M-V": {"on_each_member's_sign": {"agree": 3, "disagree": 0}, "on_each_pair's_order": {"agree": 2, "disagree": 0, "too_close_to_tell": 1}, "mean_difference": 0.137, "mean_absolute_difference_as_percent_of_the_mean_size": 1.1, "mean_absolute_difference_in_changes_between_members_as_percent_of_their_mean_size": 19.4}, "r²SCAN-D4 against ωB97M-V": {"on_each_member's_sign": {"agree": 3, "disagree": 0}, "on_each_pair's_order": {"agree": 2, "disagree": 0, "too_close_to_tell": 1}, "mean_difference": 0.393, "mean_absolute_difference_as_percent_of_the_mean_size": 3.2, "mean_absolute_difference_in_changes_between_members_as_percent_of_their_mean_size": 23.7}, "B2GP-PLYP-D3(BJ) against ωB97M-V": {"on_each_member's_sign": {"agree": 3, "disagree": 0}, "on_each_pair's_order": {"agree": 2, "disagree": 0, "too_close_to_tell": 1}, "mean_difference": 0.427, "mean_absolute_difference_as_percent_of_the_mean_size": 3.5, "mean_absolute_difference_in_changes_between_members_as_percent_of_their_mean_size": 33.3}}}, {"quantity": "the threshold at 0 K of dissociative attachment, with the electron on what remains, in eV", "methods_and_checks": ["A threshold is the least energy that an electron has to bring for the parts at rest, with no barrier or resonance calculated, and a negative one means that the step gives out energy. Single points in PySCF, in a triple-zeta basis with diffuse functions (quadruple zeta for CCSD(T)), on ωB97X-D3(BJ) structures, with a shared spin–orbit shift and, unless the value is vertical, zero-point energy. A member may never have been made. Each ion has the lowest form that any start reached. Other isomers weren't searched for, and may lie lower. Thresholds of attachment aren't checked against measurements."], "members": [{"member": "e⁻ + Ir(thd) → Ir⁻ + thd", "ωB97M-V": 1.81, "PBE0-D3(BJ)": 1.84, "r²SCAN-D4": 1.93, "B2GP-PLYP-D3(BJ)": 2.0}, {"member": "e⁻ + Ir(thd)(CO) → Ir(CO)⁻ + thd", "ωB97M-V": 2.74, "PBE0-D3(BJ)": 2.52, "r²SCAN-D4": 2.56, "B2GP-PLYP-D3(BJ)": 2.36}, {"member": "e⁻ + Ir(thd)(CO)2 → Ir(CO)2⁻ + thd", "ωB97M-V": 2.87, "PBE0-D3(BJ)": 2.6, "r²SCAN-D4": 2.54, "B2GP-PLYP-D3(BJ)": 2.55}], "agreement": {"margin": 0.05, "all methods": {"on_each_member's_sign": {"agree": 3, "disagree": 0}, "on_each_pair's_order": {"agree": 2, "disagree": 0, "too_close_to_tell": 1}}, "PBE0-D3(BJ) against ωB97M-V": {"on_each_member's_sign": {"agree": 3, "disagree": 0}, "on_each_pair's_order": {"agree": 3, "disagree": 0}, "mean_difference": -0.153, "mean_absolute_difference_as_percent_of_the_mean_size": 7.0, "mean_absolute_difference_in_changes_between_members_as_percent_of_their_mean_size": 28.3}, "r²SCAN-D4 against ωB97M-V": {"on_each_member's_sign": {"agree": 3, "disagree": 0}, "on_each_pair's_order": {"agree": 2, "disagree": 0, "too_close_to_tell": 1}, "mean_difference": -0.13, "mean_absolute_difference_as_percent_of_the_mean_size": 8.5, "mean_absolute_difference_in_changes_between_members_as_percent_of_their_mean_size": 42.5}, "B2GP-PLYP-D3(BJ) against ωB97M-V": {"on_each_member's_sign": {"agree": 3, "disagree": 0}, "on_each_pair's_order": {"agree": 3, "disagree": 0}, "mean_difference": -0.17, "mean_absolute_difference_as_percent_of_the_mean_size": 12.0, "mean_absolute_difference_in_changes_between_members_as_percent_of_their_mean_size": 53.8}}}]}